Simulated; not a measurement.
{"material": "amorphous SiO₂/largely crystalline HfO₂ with an oxide layer of 75% Ti and 25% W", "family": "dipole layers between amorphous silica and largely crystalline hafnia", "design": {"dopant": "W", "codopant": "Ti", "share": 75}, "added_cations_1e14_per_cm2": {"Ti": 5.44, "W": 1.81}, "method": "Learned potentials made this structure. NEP89 quenched the two films, and PET-MAD relaxed them, and then, with every mass set to 25 u, melted the middle of the stack at 5000 K, held it at 3200 K for 4.5 ps, cooled it to 1400 K in 9 ps and then to 100 K, and relaxed it. r²SCAN at 500 eV (PAW, Γ point, dipole correction) then relaxed it for up to 12 steps, towards 0.12 eV/Å. Atoms tagged 0 stayed where the potentials put them, and those tagged 2 moved as one body. The undoped stacks' and crystalline oxides' values were calculated beforehand in the DFT code, with the same PAW files. A threshold shift is the vacuum step of a blank, which is the same stack with a layer of HfO₂, less this stack's.", "check_against_measurements": "This method missed its check: for six elements, differences between mean shifts were 0.32 V off, where 0.25 was allowed and predicting no change gives 0.44. That supports a large change's direction, and not its size. The other quantities are unchecked. Measured with Ti alone, in other stacks: about +0.25 V for 1 nm of its oxide (Maeng et al., Applied Physics Letters 96, 082905, 2010). No measured shift was compared for W.", "limits": "There is no silicon channel, gate metal or fixed charge, and the layer was put at the interface by hand. The potentials have no explicit long-range electrostatics. PET-MAD's energies favour large dipoles more than r²SCAN's do, so it probably exaggerates differences between layers. The slab's free faces can set its gap. The melt's height is fixed by an assumed volume for each oxide, which the added thickness mostly repeats.", "note": "This is one small glass. Its step scatters from glass to glass by 0.6 to 1.2 V, depending on the layer, so only the mean of many is a prediction. A state's shares are as the DFT code divides it among the atoms, and another division would give other shares.", "zero_of_the_shifts": "The blank only adds HfO₂ to HfO₂, which should shift nothing, yet its vacuum step lies 0.26 ± 0.05 V from that of the stack with no layer, for an unknown cause. So the zero of these shifts is unsure by about that much, and those from the blank were mostly more negative than the measured ones. This layer's mean shift is negative from the blank and positive from the stack with no layer, so the calculation doesn't show which way it moves a threshold.", "threshold_shift_of_all_cells_V": {"mean": -0.244, "standard_error": 0.078, "cells": 125, "mean_from_the_stack_with_no_layer": 0.011}, "r2SCAN": {"vacuum_step_hafnia_less_silica_eV": -1.318, "slab_gap_eV": 2.752, "highest_filled_state_shares": {"Si": 0.0, "O": 0.95, "Hf": 0.05, "Ti": 0.0, "W": 0.0}, "lowest_empty_state_shares": {"Si": 0.01, "O": 0.32, "Hf": 0.01, "Ti": 0.21, "W": 0.45}, "threshold_shift_V": -0.222, "largest_force_left_eV_per_angstrom": 0.077, "dopants": {"Ti": {"effective_coordination_number": 4.13, "oxygen_bond_angstrom": 1.848, "share_of_its_oxygens_on_Si": 0.36, "share_of_its_oxygens_on_Hf": 0.41}, "W": {"effective_coordination_number": 4.5, "oxygen_bond_angstrom": 1.835, "share_of_its_oxygens_on_Si": 0.3, "share_of_its_oxygens_on_Hf": 0.5}}, "Si_O_Si_bridges": 43, "oxygens_on_one_Si": 10, "O_O_bonds": 0}, "structure_from_the_learned_potentials": {"cell_angstrom": [10.5, 10.5, 30.0], "elements": "Si O Si O O O O Si Si Si O Si Si O O O O O Si O O O Si Si O O Si O O Si Si O Si O O O O O Si O O Si O O O O O Si Si O O O O Si Si O O O O O O Si Si O O O O Si O Si O O O Hf Hf O Hf Hf O Hf Hf O O O O O O O O O Hf Hf Hf O O O O O O O Hf Hf Hf Hf O O O O Hf O O O Hf O O Hf O O O O O Hf O O O O O Hf O O O O Hf O Hf Hf Hf Hf O O O O O Hf O O O O O O O Ti O Ti Ti W Ti O O O O O O O W Ti O Ti O O", "tags": "11111001000011011001110101010110000100111000010100101100000111001011101122211121121121111122211112121112121211111212221211212212111211111211122111111111111111111111111111", "positions_angstrom": [[6.22, 7.012, 9.707], [10.474, 0.695, 12.885], [0.458, 6.913, 13.116], [10.466, 4.811, 10.937], [7.057, 0.488, 9.835], [4.228, 0.771, 6.271], [3.615, 0.023, 8.625], [10.178, 6.307, 10.429], [8.544, 1.323, 6.387], [1.654, 8.799, 6.891], [7.317, 7.693, 6.368], [6.32, 3.353, 6.423], [7.551, 6.103, 11.991], [6.945, 3.184, 10.454], [10.498, 6.438, 8.812], [6.204, 6.143, 11.086], [7.764, 4.593, 12.532], [3.289, 8.769, 6.722], [4.272, 9.977, 7.24], [6.582, 8.524, 10.034], [10.229, 2.257, 10.52], [7.221, 7.221, 13.13], [1.027, 1.058, 6.102], [5.714, 3.097, 9.41], [3.034, 5.487, 8.288], [4.527, 2.174, 9.958], [7.544, 6.204, 7.011], [6.835, 9.786, 12.221], [8.376, 9.32, 8.251], [3.78, 1.117, 10.897], [7.262, 3.106, 12.043], [3.107, 3.1, 7.397], [0.102, 6.146, 7.232], [7.594, 2.522, 5.838], [7.888, 10.376, 5.971], [8.352, 1.921, 12.242], [9.104, 5.886, 6.704], [1.35, 9.315, 8.433], [0.784, 3.446, 10.761], [9.451, 10.464, 10.482], [0.48, 7.251, 11.498], [2.081, 4.222, 7.932], [1.308, 1.248, 7.708], [0.946, 4.78, 6.925], [2.177, 1.953, 5.324], [8.645, 6.588, 10.884], [8.712, 1.345, 8.031], [6.242, 9.918, 10.739], [7.343, 9.203, 6.971], [6.665, 4.953, 6.43], [1.435, 3.013, 12.196], [1.139, 9.95, 5.844], [4.695, 10.286, 10.961], [3.966, 5.662, 9.556], [8.544, 0.18, 9.155], [5.803, 9.532, 7.363], [6.145, 2.661, 7.901], [0.892, 7.412, 6.583], [7.179, 6.339, 8.589], [6.032, 2.664, 12.959], [1.587, 3.626, 9.368], [9.619, 1.197, 11.567], [2.012, 0.276, 8.819], [4.918, 3.121, 5.586], [3.271, 5.581, 11.01], [10.025, 1.533, 5.742], [2.207, 0.865, 10.339], [7.049, 8.792, 13.449], [5.109, 4.565, 9.315], [3.613, 2.255, 6.097], [4.667, 7.092, 9.28], [5.859, 9.026, 14.515], [2.158, 9.666, 22.827], [9.164, 7.994, 23.958], [0.425, 5.558, 22.349], [5.515, 2.158, 19.644], [9.176, 2.65, 21.73], [5.764, 2.784, 17.662], [9.173, 4.568, 22.855], [2.317, 0.909, 16.666], [5.57, 8.259, 20.424], [7.414, 6.749, 24.085], [5.803, 7.238, 18.744], [7.465, 1.103, 21.503], [5.662, 1.602, 23.532], [10.1, 4.038, 18.434], [7.522, 8.886, 20.683], [5.727, 10.179, 19.764], [0.44, 6.376, 20.367], [5.349, 4.774, 18.059], [3.905, 0.267, 23.364], [7.406, 0.266, 23.376], [5.661, 8.003, 23.951], [2.179, 10.293, 18.351], [3.902, 3.699, 21.33], [9.26, 1.702, 19.614], [2.17, 1.78, 19.917], [3.916, 9.189, 24.668], [7.344, 1.388, 17.726], [9.164, 1.598, 23.548], [0.583, 0.661, 19.454], [3.872, 6.119, 18.348], [3.922, 0.612, 19.442], [3.924, 5.561, 22.348], [2.138, 7.311, 18.451], [2.163, 1.602, 23.53], [3.846, 6.44, 20.376], [2.153, 7.095, 22.151], [0.713, 5.606, 18.343], [3.988, 1.132, 21.544], [8.876, 9.566, 18.638], [0.412, 9.164, 20.27], [2.174, 2.686, 21.77], [5.675, 4.575, 22.844], [4.217, 4.636, 13.75], [0.403, 0.264, 23.375], [5.655, 7.094, 22.145], [3.914, 6.747, 24.088], [9.625, 6.279, 13.77], [0.41, 9.184, 24.676], [4.651, 9.769, 17.69], [7.546, 0.404, 19.52], [7.404, 9.187, 24.676], [5.42, 2.821, 15.657], [2.174, 4.572, 22.846], [0.415, 6.743, 24.094], [7.427, 3.615, 21.336], [7.429, 5.559, 22.347], [0.421, 3.657, 21.332], [2.824, 2.105, 14.765], [9.162, 1.098, 15.485], [5.663, 9.667, 22.816], [9.158, 2.639, 17.412], [7.941, 6.462, 16.49], [7.242, 5.741, 18.413], [9.204, 7.939, 20.288], [5.643, 2.683, 21.699], [2.16, 7.998, 23.956], [9.18, 3.82, 15.758], [4.413, 7.23, 16.517], [0.351, 1.099, 21.549], [9.167, 7.091, 22.15], [9.158, 9.662, 22.83], [2.071, 7.975, 20.293], [6.931, 8.911, 16.768], [2.506, 10.251, 12.744], [2.478, 4.757, 18.182], [7.619, 6.114, 20.375], [8.516, 9.341, 13.936], [3.575, 7.657, 13.307], [3.663, 1.835, 12.373], [4.611, 2.896, 14.077], [0.525, 1.524, 17.469], [1.982, 1.531, 13.215], [3.32, 5.897, 12.818], [5.078, 8.848, 16.274], [8.588, 8.354, 17.201], [1.631, 5.818, 13.388], [3.662, 9.144, 20.396], [0.808, 8.33, 13.874], [9.88, 9.066, 16.122], [1.227, 0.167, 14.969], [3.86, 1.756, 17.623], [0.215, 6.072, 16.446], [9.914, 10.266, 14.71], [2.567, 9.027, 13.955], [9.109, 7.023, 18.504], [9.317, 5.576, 15.495], [3.502, 9.733, 15.506], [7.566, 3.834, 18.002]]}, "structure_after_r2SCAN": {"cell_angstrom": [10.5, 10.5, 30.0], "elements": "Si O Si O O O O Si Si Si O Si Si O O O O O Si O O O Si Si O O Si O O Si Si O Si O O O O O Si O O Si O O O O O Si Si O O O O Si Si O O O O O O Si Si O O O O Si O Si O O O Hf Hf O Hf Hf O Hf Hf O O O O O O O O O Hf Hf Hf O O O O O O O Hf Hf Hf Hf O O O O Hf O O O Hf O O Hf O O O O O Hf O O O O O Hf O O O O Hf O Hf Hf Hf Hf O O O O O Hf O O O O O O O Ti O Ti Ti W Ti O O O O O O O W Ti O Ti O O", "tags": "11111001000011011001110101010110000100111000010100101100000111001011101122211121121121111122211112121112121211111212221211212212111211111211122111111111111111111111111111", "positions_angstrom": [[6.236, 7.028, 9.706], [10.657, 0.683, 12.787], [0.67, 7.003, 13.016], [10.492, 4.834, 10.955], [7.072, 0.518, 9.813], [4.228, 0.771, 6.271], [3.615, 0.023, 8.625], [10.228, 6.324, 10.418], [8.544, 1.323, 6.387], [1.654, 8.799, 6.891], [7.317, 7.693, 6.368], [6.32, 3.353, 6.423], [7.626, 6.139, 11.976], [7.037, 3.208, 10.406], [10.498, 6.438, 8.812], [6.247, 6.196, 11.113], [7.846, 4.62, 12.495], [3.289, 8.769, 6.722], [4.272, 9.977, 7.24], [6.584, 8.545, 10.004], [10.329, 2.27, 10.483], [7.361, 7.26, 13.127], [1.027, 1.058, 6.102], [5.763, 3.105, 9.41], [3.034, 5.487, 8.288], [4.589, 2.154, 9.916], [7.544, 6.204, 7.011], [7.016, 9.817, 12.138], [8.376, 9.32, 8.251], [3.822, 1.128, 10.872], [7.382, 3.125, 11.99], [3.107, 3.1, 7.397], [0.102, 6.146, 7.232], [7.594, 2.522, 5.838], [7.888, 10.376, 5.971], [8.498, 1.969, 12.228], [9.104, 5.886, 6.704], [1.35, 9.315, 8.433], [0.838, 3.485, 10.777], [9.492, 10.485, 10.452], [0.609, 7.286, 11.399], [2.081, 4.222, 7.932], [1.308, 1.248, 7.708], [0.946, 4.78, 6.925], [2.177, 1.953, 5.324], [8.706, 6.643, 10.874], [8.712, 1.345, 8.031], [6.288, 9.938, 10.72], [7.343, 9.203, 6.971], [6.665, 4.953, 6.43], [1.483, 3.072, 12.22], [1.139, 9.95, 5.844], [4.754, 10.307, 10.986], [3.993, 5.664, 9.528], [8.544, 0.18, 9.155], [5.803, 9.532, 7.363], [6.145, 2.661, 7.901], [0.892, 7.412, 6.583], [7.179, 6.339, 8.589], [6.138, 2.63, 12.856], [1.638, 3.658, 9.388], [9.732, 1.21, 11.527], [2.012, 0.276, 8.819], [4.918, 3.121, 5.586], [3.315, 5.599, 10.986], [10.025, 1.533, 5.742], [2.239, 0.886, 10.328], [7.272, 8.851, 13.371], [5.145, 4.573, 9.336], [3.613, 2.255, 6.097], [4.69, 7.093, 9.264], [6.094, 9.181, 14.419], [2.658, 9.676, 22.634], [9.664, 8.004, 23.764], [0.925, 5.568, 22.156], [5.982, 2.16, 19.476], [9.673, 2.666, 21.544], [6.209, 2.778, 17.514], [9.674, 4.578, 22.661], [2.743, 0.873, 16.521], [6.052, 8.269, 20.23], [7.915, 6.759, 23.892], [6.294, 7.232, 18.561], [7.941, 1.115, 21.318], [6.162, 1.612, 23.338], [10.546, 4.069, 18.246], [8.004, 8.888, 20.501], [6.211, 10.176, 19.54], [0.937, 6.39, 20.166], [5.815, 4.737, 18.009], [4.405, 0.277, 23.171], [7.906, 0.276, 23.183], [6.162, 8.013, 23.758], [2.607, 10.276, 18.23], [4.403, 3.716, 21.143], [9.722, 1.716, 19.441], [2.658, 1.802, 19.73], [4.417, 9.199, 24.474], [7.785, 1.38, 17.551], [9.665, 1.608, 23.354], [1.056, 0.68, 19.297], [4.329, 6.082, 18.162], [4.389, 0.597, 19.283], [4.425, 5.571, 22.154], [2.621, 7.316, 18.247], [2.664, 1.612, 23.336], [4.321, 6.447, 20.18], [2.653, 7.105, 21.957], [1.165, 5.629, 18.123], [4.477, 1.15, 21.363], [9.322, 9.558, 18.439], [0.881, 9.169, 20.105], [2.679, 2.703, 21.586], [6.175, 4.585, 22.651], [4.445, 4.754, 13.695], [0.904, 0.274, 23.181], [6.155, 7.104, 21.952], [4.414, 6.757, 23.895], [9.848, 6.359, 13.671], [0.91, 9.194, 24.483], [4.971, 9.604, 17.626], [8.019, 0.414, 19.336], [7.904, 9.197, 24.483], [5.719, 2.973, 15.54], [2.674, 4.582, 22.653], [0.915, 6.753, 23.901], [7.924, 3.631, 21.14], [7.93, 5.569, 22.154], [0.92, 3.674, 21.142], [3.094, 2.178, 14.722], [9.504, 1.014, 15.403], [6.164, 9.677, 22.622], [9.621, 2.638, 17.236], [8.355, 6.415, 16.361], [7.709, 5.714, 18.257], [9.687, 7.938, 20.099], [6.144, 2.691, 21.52], [2.661, 8.008, 23.763], [9.674, 3.757, 15.55], [4.854, 7.123, 16.306], [0.842, 1.124, 21.364], [9.668, 7.101, 21.956], [9.658, 9.672, 22.637], [2.551, 7.983, 20.09], [7.293, 8.862, 16.585], [2.756, 10.36, 12.67], [2.918, 4.752, 17.958], [8.137, 6.121, 20.194], [8.763, 9.36, 13.812], [3.839, 7.766, 13.169], [3.737, 1.979, 12.282], [4.804, 3.01, 14.035], [0.964, 1.518, 17.325], [2.146, 1.613, 13.195], [3.543, 5.997, 12.751], [5.438, 8.787, 16.17], [8.971, 8.332, 17.046], [1.862, 5.946, 13.342], [4.144, 9.15, 20.265], [1.041, 8.45, 13.709], [10.266, 8.971, 15.946], [1.532, 0.213, 14.846], [4.357, 1.654, 17.44], [0.657, 6.067, 16.229], [10.229, 10.206, 14.56], [2.841, 9.111, 13.857], [9.596, 7.021, 18.314], [9.717, 5.537, 15.362], [3.786, 9.697, 15.446], [8.016, 3.824, 17.756]]}, "run_times": ["melt and quench of 2 cells with the learned potential PET-MAD, 64 runs (170 atoms): 3,708 to 6,446 s each on 4 vCPUs (AMD EPYC).", "r²SCAN relaxation, 128 runs (170 atoms): 111 to 1,023 s each on 16 vCPUs (AMD EPYC, Intel Xeon).", "HSE06 single point, 4 runs (170 atoms): 633 to 946 s each on 16 vCPUs (AMD EPYC, Intel Xeon)."]}